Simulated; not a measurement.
{"formula": "YTiCo2", "space_group": "P4/mmm", "property": "magnetocrystalline anisotropy and orbital moments", "method": {"name": "r²SCAN with spin–orbit coupling, in the projected form, by second variation, summed by tetrahedra", "program": "dft", "known_error": "On 20 ferromagnetic metals in our tests, given their measured structures and orders, it had the measured easy direction for 16 and the anisotropy constant within a factor of two for 10, but another order can reverse its sign. r²SCAN has no unique form for spins that can tilt. On 60 random magnets with small cells, in the DFT code but with smearing, older PAW data and coarser k-meshes, the spin–orbit part in its multicollinear form, which we trust less, differed from the projected form's by a median of 21%, and had the other sign for 6. In the projected form, second variation came within 10% of self-consistent runs for 56 of the 58 of those that had both."}, "notes": ["In the calculated order, spins are opposed in all of the Co–Co pairs at 2.69 Å and in none at 3.12 Å. The real crystal's pattern can be another.", "The anisotropy is for 0 K, and includes the dipolar energy. We haven't tested the orbital moments against measurements.", "The remaining notes are on the crystal's structure and ground state.", "r²SCAN puts the magnetic metals Cr, Fe and Co too low in energy beside many of their compounds, so one that has been made can seem unstable, most of all where that element is among its competing phases.", "r²SCAN can give a metal moments that are too large, or that the real one lacks, and can choose the wrong order."], "values": {"anisotropy_constant_MJ_per_m3": -0.52, "anisotropy_energy_meV_per_magnetic_atom": -0.1, "easy_plane_at_right_angles_to": "c", "direction_is_clear_of_the_k_point_error": true, "orbital_moments_μB": {"spins along c": {"Y": -0.009, "Co": 0.046}, "spins along a": {"Y": -0.008, "Co": 0.054}}}, "structure": {"cell": {"a": 3.119, "c": 6.6}, "sites": [["Y", "1a", 0, 0, 0], ["Ti", "1b", 0, 0, 0.5], ["Co", "2h", 0.5, 0.5, 0.2959]], "relaxed_in": "r²SCAN", "starting_structure": "a calculated one from the Alexandria database"}, "ground_state": {"method": "r²SCAN", "program": "dft", "energy_above_hull_meV_per_atom": 64, "magnetic_order": "antiferromagnetic"}, "notes_on_the_results": {"notes": ["Spin–orbit coupling is added to the collinear state by second variation. In r²SCAN the spin moments within atomic spheres are Y ±0.13, Co ±1.39 μB.", "The spins lie in the plane at right angles to c. Along c they cost 0.104 meV per magnetic atom more, so K = −0.52 MJ/m³, to within about 0.01 from the k-points and how they are summed.", "In meV per magnetic atom, the energy along a less that along c is made of −0.088 from spin–orbit coupling in second variation with smearing, −0.001 from removing the smearing and −0.015 from the dipolar fields between the atoms (without a sample's shape). Half the change in each element's spin–orbit energy is Y −0.020, Ti +0.013, Co −0.079. That splits what two elements cause together equally between them, and would add up to the first part if second order were exact.", "Orbital moments are means over a site's atoms, projected on orthogonalised (Löwdin) atomic orbitals, in second variation, and positive where parallel to the atom's spin.", "The dipolar part is summed over the spin density of the run without spin–orbit coupling. It leaves out each atom's field on itself, taking an atom to be all the points that lie nearest to it. With touching spheres as the atoms, it would be −0.013 meV per magnetic atom, in place of −0.015.", "In its projected form, r²SCAN sees the spin density only along the direction that is being tested, so a tilt of the spins away from that direction has no exchange field.", "The finest k-mesh has 2,304 points. The directions' energies are summed on it by tetrahedra, which have no smearing but converge more slowly with the k-mesh. The density, the spin and orbital moments and the elements' shares have a Gaussian smearing of 0.1 eV. The PAW data and the cutoff, of 561 eV, are the defaults of the DFT code."]}, "run_times": {"this_property": ["r²SCAN single point (8 atoms, 288 k-points, spin-polarised): 20 s on 4 vCPUs (Intel Xeon).", "NumPy and SciPy, dipolar sum over the spin density: 4 s on 4 vCPUs (Intel Xeon).", "r²SCAN single point with force-theorem magnetic anisotropy, continued from the converged state (8 atoms, 288 k-points, 2,304-point k-mesh for the non-self-consistent bands, spin-polarised): 2.9 min on 4 vCPUs (Intel Xeon).", "Together these used 13 vCPU-minutes."]}}